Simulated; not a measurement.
{"material": "amorphous Mg₀.₆La₀.₄O₁.₂ on monolayer MoSe₂", "family": "amorphous insulators on monolayer channels", "design": {"channel": "MoSe2", "host": "Mg", "guest": "La", "share": 0.4, "nitrogen": 0}, "what": "one periodic stack of amorphous Mg₀.₆La₀.₄O₁.₂ and monolayer MoSe₂, with two interfaces", "formula": "La24Mg36Mo12H8O76Se24", "method": "A stack is periodic, with one perfect trigonal prismatic sheet of 12 formula units between the two faces of a film of the insulator. The film was melted and quenched alone by the learned potential PET-MAD, with every mass set to 25 u, and four hydrogens on each face, which extra anions balance (two H₂O in an oxide). Restraints kept it within 21 Å, the anions apart, and each hydrogen on an anion near its face. That potential, with D3's dispersion, laid the sheet on the film and set the stack's height. Then r²SCAN+rVV10 relaxed its atoms for up to about eight steps at Γ, and r²SCAN at one other k-point lined up the sheet and the film's middle by the potentials at their atoms. The insulator's edges are medians over 6 cells of the glass alone, which PET-MAD quenched and r²SCAN relaxed. They are from PBE0 with 1/ε∞ of exact exchange, in one snapshot of PET-MAD's zero-point and 300 K vibrations. The sheet is cut from the 2H crystal, as r²SCAN+rVV10 relaxes that. Its edges are the free sheet's in HSE06, each moved as spin–orbit coupling moves r²SCAN's. The code is our DFT code, but for the crystal, the spin–orbit shifts and the glass's ε∞, which are VASP's.", "check_against_measurements": {"summary": "This method failed its check, against 20 barriers for holes by photoemission on MoS₂ and WS₂ of one or more layers. A change of insulator was 1.31 eV off (root mean square), where 0.5 was allowed and predicting no change gives 1.28. The values were 1.0 eV off, and the worst, one each of TiO₂ and ZnO, 2.5 eV. Three changes of channel on silica were 0.95 eV off, against 0.57. Six conduction edges by internal photoemission were from 0.4 eV too low to 1.4 eV too high. These figures are from before hydrogen was tethered to the anions in the melt. The channel's gap, which the barrier for electrons subtracts, is unchecked, as are the density, the permittivity and the bonds.", "properties": {}}, "caveats": ["The barriers rest on the dipoles of the film's faces, which the potential and the assumed amount of hydrogen set, and the standard errors leave that out. The potential feels no long-range field, and nothing keeps a film unpolarised. So a stack's barriers are for the film's middle, between faces whose own can differ by 2 eV. An insulator that is grown on a sheet may meet it quite differently, and its screening of the sheet's gap isn't included.", "A stack has a gap if r²SCAN gives it over 0.3 eV at its one k-point. The others are averaged in, and the mean is unsound if they are the majority.", "By our own rule, a cell is partly crystallised if its cations' strongest Bragg peak is over half a perfect crystal's. Glassy ones have 0.15 to 0.4 of it, and some lie between.", "The hybrid's gaps of these glasses can miss those of real films by about 2 eV either way. Silica's is 9.9 eV against a measured 8.9 (Afanas'ev and Stesmans, 2000).", "The quick quench leaves defects in some films, such as molecules of water, or silicon with under four anions."], "this_stack": {"electron_barrier_ev": 3.323, "hole_barrier_ev": 0.273, "r2scan_gap_at_one_k_point_ev": 0.795}, "mean_of_all_stacks": {"electron_barrier_ev": 3.105, "hole_barrier_ev": 0.489, "percent_with_a_gap": 100.0}, "partly_crystallised": false, "strongest_bragg_peak_of_the_cations": 0.184, "closest_pair_across_without_hydrogen": {"atoms": "Se–O", "angstrom": 2.67}, "hydrogens_on_no_anion": 0, "oxygens_with_two_or_more_hydrogens": 0, "quench_ps": 15.3, "structure_from_learned_potential": {"lattice_angstrom": [[11.46, 0.0, 0.0], [-5.73, 9.924, 0.0], [0.0, 0.0, 26.007]], "sites_fractional": [["Mo", 0.1634, 0.6602, 0.0536], ["Se", 0.8284, 0.3217, 0.9905], ["Se", 0.8306, 0.3267, 0.1181], ["Mo", 0.3298, 0.9921, 0.0546], ["Se", 0.9971, 0.6585, 0.9888], ["Se", 0.9939, 0.6584, 0.1154], ["Mo", 0.1633, 0.1583, 0.0539], ["Se", 0.8298, 0.8263, 0.9897], ["Se", 0.8309, 0.8232, 0.1182], ["Mo", 0.3315, 0.4918, 0.0541], ["Se", 0.9948, 0.157, 0.9909], ["Se", 0.9986, 0.1597, 0.1185], ["Mo", 0.4952, 0.822, 0.0562], ["Se", 0.1632, 0.4915, 0.9915], ["Se", 0.1628, 0.4922, 0.1164], ["Mo", 0.4961, 0.3241, 0.054], ["Se", 0.1649, 0.9928, 0.9901], ["Se", 0.1615, 0.9909, 0.1172], ["Mo", 0.6634, 0.6602, 0.0537], ["Se", 0.3305, 0.3251, 0.9899], ["Se", 0.3299, 0.3246, 0.1178], ["Mo", 0.8317, 0.9907, 0.0558], ["Se", 0.496, 0.6589, 0.9903], ["Se", 0.4966, 0.6557, 0.1189], ["Mo", 0.6637, 0.1581, 0.0555], ["Se", 0.3328, 0.8268, 0.9911], ["Se", 0.3291, 0.8258, 0.1181], ["Mo", 0.8308, 0.4907, 0.0526], ["Se", 0.4982, 0.1577, 0.9911], ["Se", 0.4961, 0.1588, 0.1186], ["Mo", 0.9965, 0.8255, 0.0529], ["Se", 0.6624, 0.4918, 0.9905], ["Se", 0.6658, 0.4939, 0.1153], ["Mo", 0.995, 0.3236, 0.0543], ["Se", 0.6624, 0.9874, 0.9949], ["Se", 0.6639, 0.991, 0.1195], ["La", 0.1128, 0.6535, 0.5959], ["Mg", 0.5742, 0.2124, 0.6771], ["La", 0.8724, 0.4508, 0.3762], ["O", 0.9324, 0.5859, 0.6578], ["La", 0.7382, 0.3404, 0.5055], ["Mg", 0.0957, 0.0165, 0.279], ["Mg", 0.3807, 0.7115, 0.5261], ["Mg", 0.7408, 0.7365, 0.3477], ["O", 0.6471, 0.4227, 0.6522], ["O", 0.2641, 0.4464, 0.3382], ["O", 0.5656, 0.2788, 0.7467], ["O", 0.2648, 0.4647, 0.2341], ["Mg", 0.5373, 0.3988, 0.3907], ["La", 0.6225, 0.7605, 0.7634], ["Mg", 0.4208, 0.1508, 0.7883], ["O", 0.1013, 0.0164, 0.3543], ["O", 0.6456, 0.4778, 0.5387], ["O", 0.4591, 0.7436, 0.6026], ["O", 0.967, 0.4311, 0.4752], ["Mg", 0.409, 0.9123, 0.455], ["Mg", 0.6938, 0.0592, 0.6722], ["La", 0.1907, 0.582, 0.294], ["O", 0.7748, 0.2582, 0.6916], ["O", 0.5554, 0.1198, 0.4799], ["O", 0.4238, 0.7601, 0.7329], ["O", 0.2268, 0.5458, 0.5548], ["O", 0.9038, 0.8406, 0.7657], ["O", 0.12, 0.5231, 0.7703], ["O", 0.4654, 0.0701, 0.8424], ["O", 0.9924, 0.1984, 0.7733], ["O", 0.0223, 0.8201, 0.2717], ["La", 0.1893, 0.1424, 0.6104], ["La", 0.3413, 0.3882, 0.5105], ["O", 0.2873, 0.8535, 0.5557], ["O", 0.2937, 0.9625, 0.7605], ["La", 0.8695, 0.8941, 0.6646], ["O", 0.227, 0.7918, 0.6646], ["O", 0.9125, 0.4858, 0.2919], ["O", 0.8385, 0.552, 0.7623], ["Mg", 0.3404, 0.5493, 0.6129], ["Mg", 0.0027, 0.0845, 0.5043], ["O", 0.2796, 0.833, 0.3097], ["O", 0.8093, 0.2712, 0.8099], ["O", 0.0387, 0.155, 0.2753], ["O", 0.6418, 0.643, 0.8362], ["Mg", 0.3995, 0.151, 0.4718], ["La", 0.8707, 0.7038, 0.8313], ["O", 0.3313, 0.2538, 0.7948], ["O", 0.144, 0.4514, 0.8662], ["O", 0.5755, 0.5889, 0.3842], ["O", 0.1245, 0.9781, 0.8503], ["Mg", 0.9945, 0.2849, 0.441], ["La", 0.709, 0.9998, 0.4474], ["Mg", 0.2008, 0.861, 0.2474], ["Mg", 0.5264, 0.9461, 0.8682], ["Mg", 0.4688, 0.8812, 0.3251], ["O", 0.4295, 0.6975, 0.3099], ["O", 0.2006, 0.4003, 0.4446], ["O", 0.3906, 0.2951, 0.437], ["Mg", 0.2499, 0.9052, 0.8377], ["La", 0.1105, 0.0794, 0.7636], ["O", 0.4851, 0.6189, 0.4876], ["O", 0.7632, 0.9765, 0.717], ["O", 0.2679, 0.9665, 0.448], ["Mg", 0.0617, 0.3842, 0.5345], ["O", 0.6242, 0.3799, 0.8665], ["O", 0.4214, 0.5258, 0.7679], ["Mg", 0.2931, 0.5721, 0.738], ["O", 0.432, 0.4442, 0.6088], ["O", 0.8744, 0.1701, 0.5059], ["O", 0.0901, 0.6118, 0.3851], ["O", 0.2714, 0.0554, 0.2484], ["O", 0.6213, 0.9472, 0.8052], ["O", 0.7599, 0.7639, 0.5814], ["O", 0.7817, 0.9269, 0.3623], ["O", 0.1382, 0.6807, 0.219], ["Mg", 0.4057, 0.8063, 0.664], ["Mg", 0.808, 0.3898, 0.6323], ["O", 0.6767, 0.1039, 0.9014], ["Mg", 0.6377, 0.5784, 0.6077], ["O", 0.4477, 0.3133, 0.3277], ["O", 0.9679, 0.1221, 0.6347], ["La", 0.5049, 0.022, 0.5707], ["O", 0.1259, 0.2532, 0.5455], ["Mg", 0.2966, 0.9844, 0.6834], ["Mg", 0.871, 0.165, 0.5816], ["La", 0.6915, 0.6332, 0.4652], ["O", 0.5861, 0.393, 0.2311], ["Mg", 0.7591, 0.3544, 0.7564], ["O", 0.2045, 0.2579, 0.6953], ["O", 0.3507, 0.8009, 0.8433], ["La", 0.213, 0.2469, 0.3785], ["O", 0.0184, 0.1255, 0.4308], ["La", 0.3752, 0.6221, 0.4065], ["O", 0.0126, 0.7106, 0.5138], ["O", 0.7022, 0.0111, 0.602], ["La", 0.4338, 0.3772, 0.7056], ["O", 0.0831, 0.7208, 0.8255], ["Mg", 0.1874, 0.6299, 0.8381], ["Mg", 0.4399, 0.9058, 0.7754], ["O", 0.2874, 0.7172, 0.4636], ["Mg", 0.7908, 0.0972, 0.7792], ["Mg", 0.7726, 0.5708, 0.696], ["La", 0.8124, 0.1029, 0.313], ["Mg", 0.638, 0.838, 0.5687], ["Mg", 0.009, 0.3534, 0.8114], ["Mg", 0.5177, 0.3182, 0.5906], ["O", 0.3735, 0.196, 0.5421], ["Mg", 0.0941, 0.6217, 0.4648], ["O", 0.7076, 0.654, 0.2814], ["La", 0.1311, 0.8376, 0.3719], ["O", 0.698, 0.4342, 0.4286], ["O", 0.1047, 0.968, 0.679], ["La", 0.8601, 0.617, 0.2429], ["Mg", 0.1745, 0.8987, 0.5141], ["Mg", 0.937, 0.9421, 0.4039], ["O", 0.6519, 0.249, 0.5885], ["O", 0.8887, 0.7468, 0.3921], ["O", 0.8357, 0.88, 0.4783], ["O", 0.5514, 0.8879, 0.5111], ["O", 0.0715, 0.979, 0.5444], ["O", 0.5081, 0.8902, 0.3986], ["Mg", 0.6524, 0.2229, 0.8558], ["O", 0.5017, 0.0091, 0.6729], ["Mg", 0.9118, 0.8107, 0.5352], ["La", 0.4816, 0.1785, 0.2731], ["La", 0.4508, 0.4465, 0.8441], ["La", 0.4704, 0.5194, 0.2843], ["O", 0.6777, 0.6687, 0.6845], ["O", 0.6007, 0.0606, 0.2958], ["O", 0.3941, 0.1738, 0.6523], ["La", 0.036, 0.3135, 0.6852], ["O", 0.2222, 0.5241, 0.6687], ["O", 0.8554, 0.2339, 0.3843], ["O", 0.9459, 0.3666, 0.5947], ["La", 0.0761, 0.6962, 0.7336], ["H", 0.2603, 0.4702, 0.1972], ["H", 0.0947, 0.2342, 0.2549], ["H", 0.5754, 0.3889, 0.1942], ["H", 0.156, 0.662, 0.1848], ["H", 0.645, 0.4079, 0.902], ["H", 0.1411, 0.0353, 0.8796], ["H", 0.7635, 0.1137, 0.9069], ["H", 0.1327, 0.4321, 0.9024]]}, "structure_after_r2scan": {"lattice_angstrom": [[11.46, 0.0, 0.0], [-5.73, 9.924, 0.0], [0.0, 0.0, 26.007]], "sites_fractional": [["Mo", 0.0771, 0.6558, 0.0492], ["Se", 0.7427, 0.3188, 0.9854], ["Se", 0.7434, 0.3208, 0.1132], ["Mo", 0.2442, 0.9895, 0.0494], ["Se", 0.9104, 0.6548, 0.9848], ["Se", 0.9093, 0.6541, 0.1125], ["Mo", 0.0771, 0.1543, 0.05], ["Se", 0.7433, 0.8224, 0.9848], ["Se", 0.7436, 0.8212, 0.1133], ["Mo", 0.2444, 0.4871, 0.0492], ["Se", 0.9109, 0.1537, 0.9862], ["Se", 0.9098, 0.154, 0.1138], ["Mo", 0.407, 0.8189, 0.0503], ["Se", 0.0762, 0.488, 0.986], ["Se", 0.0768, 0.4871, 0.1124], ["Mo", 0.4105, 0.3204, 0.0492], ["Se", 0.0771, 0.9887, 0.9857], ["Se", 0.0763, 0.9872, 0.1137], ["Mo", 0.577, 0.656, 0.0489], ["Se", 0.2437, 0.3197, 0.9854], ["Se", 0.2446, 0.3204, 0.1135], ["Mo", 0.7429, 0.9874, 0.0495], ["Se", 0.4093, 0.6546, 0.9851], ["Se", 0.4103, 0.6537, 0.1134], ["Mo", 0.5757, 0.1541, 0.0496], ["Se", 0.2436, 0.8223, 0.9852], ["Se", 0.2426, 0.8234, 0.1132], ["Mo", 0.7434, 0.4869, 0.0486], ["Se", 0.4105, 0.1548, 0.9848], ["Se", 0.4103, 0.155, 0.114], ["Mo", 0.9094, 0.8214, 0.049], ["Se", 0.5764, 0.4887, 0.9853], ["Se", 0.5774, 0.4893, 0.1122], ["Mo", 0.9091, 0.3198, 0.0493], ["Se", 0.572, 0.9838, 0.9872], ["Se", 0.5756, 0.987, 0.1138], ["La", 0.1397, 0.658, 0.5966], ["Mg", 0.5997, 0.2127, 0.6807], ["La", 0.8939, 0.4524, 0.3806], ["O", 0.9609, 0.5866, 0.6596], ["La", 0.7572, 0.336, 0.5079], ["Mg", 0.0997, 0.0095, 0.2765], ["Mg", 0.4042, 0.711, 0.527], ["Mg", 0.7565, 0.731, 0.3478], ["O", 0.6742, 0.4262, 0.6549], ["O", 0.2685, 0.4399, 0.337], ["O", 0.5924, 0.2806, 0.7505], ["O", 0.2854, 0.4859, 0.2299], ["Mg", 0.5537, 0.3959, 0.3901], ["La", 0.6528, 0.7654, 0.7658], ["Mg", 0.4492, 0.1567, 0.7945], ["O", 0.1178, 0.0175, 0.3518], ["O", 0.6672, 0.4774, 0.5409], ["O", 0.4819, 0.746, 0.6048], ["O", 0.9864, 0.4341, 0.475], ["Mg", 0.4277, 0.9136, 0.4582], ["Mg", 0.7208, 0.0622, 0.6729], ["La", 0.1983, 0.5815, 0.2964], ["O", 0.8031, 0.2605, 0.6959], ["O", 0.5727, 0.1193, 0.484], ["O", 0.4449, 0.7575, 0.7362], ["O", 0.2502, 0.5455, 0.5562], ["O", 0.9238, 0.8537, 0.767], ["O", 0.1518, 0.5176, 0.7743], ["O", 0.4926, 0.0783, 0.851], ["O", 0.0169, 0.2013, 0.7753], ["O", 0.0277, 0.8142, 0.2682], ["La", 0.214, 0.1491, 0.613], ["La", 0.3595, 0.3883, 0.5125], ["O", 0.3109, 0.8578, 0.5545], ["O", 0.3282, 0.971, 0.7642], ["La", 0.8938, 0.8988, 0.6651], ["O", 0.2539, 0.8016, 0.6651], ["O", 0.9357, 0.4825, 0.2948], ["O", 0.8724, 0.5587, 0.7637], ["Mg", 0.3612, 0.5515, 0.6156], ["Mg", 0.0217, 0.0833, 0.5054], ["O", 0.2935, 0.8373, 0.3078], ["O", 0.8385, 0.279, 0.8152], ["O", 0.0237, 0.1312, 0.2666], ["O", 0.6759, 0.6449, 0.8399], ["Mg", 0.4194, 0.1529, 0.4744], ["La", 0.9115, 0.7214, 0.8301], ["O", 0.3551, 0.2558, 0.7999], ["O", 0.1833, 0.4517, 0.8696], ["O", 0.5888, 0.5852, 0.3847], ["O", 0.1436, 0.9669, 0.8523], ["Mg", 0.0104, 0.282, 0.4422], ["La", 0.7277, 0.9982, 0.4481], ["Mg", 0.2067, 0.8553, 0.246], ["Mg", 0.5562, 0.9514, 0.8682], ["Mg", 0.4807, 0.8811, 0.3265], ["O", 0.4408, 0.696, 0.314], ["O", 0.2169, 0.3988, 0.4466], ["O", 0.4089, 0.2951, 0.4382], ["Mg", 0.2798, 0.9046, 0.8394], ["La", 0.1367, 0.0865, 0.7642], ["O", 0.5046, 0.6184, 0.4896], ["O", 0.7866, 0.9777, 0.7178], ["O", 0.2854, 0.9692, 0.4492], ["Mg", 0.0836, 0.3877, 0.5344], ["O", 0.6351, 0.37, 0.8753], ["O", 0.4546, 0.5305, 0.77], ["Mg", 0.3222, 0.568, 0.7397], ["O", 0.4528, 0.4451, 0.6122], ["O", 0.8919, 0.1717, 0.5065], ["O", 0.1166, 0.6165, 0.3856], ["O", 0.2769, 0.0498, 0.242], ["O", 0.6492, 0.9597, 0.8048], ["O", 0.7815, 0.7637, 0.5838], ["O", 0.7967, 0.9211, 0.3625], ["O", 0.1396, 0.6747, 0.2167], ["Mg", 0.4278, 0.8047, 0.6671], ["Mg", 0.8317, 0.3913, 0.6341], ["O", 0.7191, 0.104, 0.9036], ["Mg", 0.6605, 0.579, 0.6099], ["O", 0.4588, 0.3126, 0.3265], ["O", 0.9933, 0.1299, 0.6383], ["La", 0.527, 0.0194, 0.5738], ["O", 0.1415, 0.2525, 0.5473], ["Mg", 0.3189, 0.9892, 0.6871], ["Mg", 0.8978, 0.1683, 0.5825], ["La", 0.708, 0.6285, 0.4668], ["O", 0.6232, 0.3762, 0.225], ["Mg", 0.7861, 0.3599, 0.7606], ["O", 0.2344, 0.2731, 0.6982], ["O", 0.3823, 0.8026, 0.8494], ["La", 0.2304, 0.246, 0.3804], ["O", 0.0341, 0.1219, 0.4315], ["La", 0.3891, 0.6204, 0.4081], ["O", 0.0347, 0.7131, 0.5153], ["O", 0.7293, 0.0117, 0.6033], ["La", 0.4663, 0.3816, 0.7075], ["O", 0.1163, 0.7195, 0.8262], ["Mg", 0.2226, 0.6315, 0.8404], ["Mg", 0.4765, 0.9197, 0.7699], ["O", 0.3081, 0.7178, 0.4653], ["Mg", 0.8172, 0.1054, 0.7775], ["Mg", 0.8038, 0.5771, 0.6977], ["La", 0.8208, 0.0975, 0.3154], ["Mg", 0.661, 0.8382, 0.5697], ["Mg", 0.038, 0.3537, 0.8155], ["Mg", 0.54, 0.3175, 0.5928], ["O", 0.3918, 0.1983, 0.5446], ["Mg", 0.1153, 0.6255, 0.4662], ["O", 0.714, 0.6424, 0.2816], ["La", 0.1512, 0.8413, 0.3736], ["O", 0.7136, 0.4299, 0.4294], ["O", 0.1312, 0.9792, 0.6829], ["La", 0.8696, 0.6032, 0.2459], ["Mg", 0.1943, 0.9039, 0.5163], ["Mg", 0.9532, 0.939, 0.4036], ["O", 0.6733, 0.2472, 0.5925], ["O", 0.9086, 0.7436, 0.3908], ["O", 0.8541, 0.8751, 0.479], ["O", 0.5726, 0.8876, 0.5126], ["O", 0.0882, 0.9792, 0.5482], ["O", 0.5259, 0.8964, 0.3998], ["Mg", 0.6814, 0.2278, 0.8619], ["O", 0.529, 0.009, 0.6803], ["Mg", 0.9309, 0.8094, 0.5365], ["La", 0.4857, 0.1695, 0.2722], ["La", 0.4732, 0.4506, 0.8466], ["La", 0.4772, 0.5211, 0.2872], ["O", 0.7033, 0.6707, 0.6881], ["O", 0.6092, 0.0577, 0.2937], ["O", 0.4203, 0.1762, 0.6552], ["La", 0.0604, 0.3203, 0.6868], ["O", 0.2424, 0.5411, 0.6707], ["O", 0.8696, 0.2324, 0.3864], ["O", 0.9683, 0.3698, 0.5952], ["La", 0.1109, 0.6824, 0.7336], ["H", 0.2862, 0.5, 0.1935], ["H", 0.0807, 0.212, 0.2473], ["H", 0.596, 0.3803, 0.1904], ["H", 0.1718, 0.6409, 0.1897], ["H", 0.7043, 0.454, 0.8895], ["H", 0.1615, 0.0334, 0.8784], ["H", 0.8048, 0.116, 0.8933], ["H", 0.1705, 0.4319, 0.9057]]}, "definitions": "The barrier for holes is the channel's valence edge less the insulator's, and that for electrons is the insulator's conduction edge less the channel's. By our own rule, the glass's valence edge passes over one filled level for every 20 anions, which in oxides usually puts it 0.2 to 0.7 eV under the highest, and with nitrogen can put it further. Its conduction edge passes over up to as many empty levels that are spread over fewer than ten atoms.", "run_times": ["r²SCAN and HSE06 on the channel in our DFT code, 2 runs (3 to 12 atoms): 10 to 58 s each on 16 vCPUs (AMD EPYC).", "melt, quench and vibrations of the glass with PET-MAD, 6 runs (110 atoms): 2,169 to 2,348 s each on 4 vCPUs (AMD EPYC).", "r²SCAN relaxation of the glass in our DFT code, 6 runs (110 atoms): 108 to 551 s each on 16 vCPUs (AMD EPYC).", "levels of the glass in our DFT code, once with HSE06 and twice with dielectric-dependent PBE0, 6 runs (110 atoms): 311 to 497 s each on 16 vCPUs (AMD EPYC).", "melt and quench of the film with PET-MAD, 16 runs (144 atoms): 2,261 to 2,611 s each on 4 vCPUs (AMD EPYC).", "relaxation of the sheet on the film with PET-MAD and D3, 16 runs (180 atoms): 464 to 1,614 s each on 4 vCPUs (AMD EPYC).", "r²SCAN+rVV10 relaxation of the stack in our DFT code, 16 runs (180 atoms): 114 to 231 s each on 16 vCPUs (AMD EPYC)."]}